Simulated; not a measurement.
{"material": "amorphous SiO₂/largely crystalline HfO₂ with an oxide layer of 50% Sn and 50% Zr", "family": "dipole layers between amorphous silica and largely crystalline hafnia", "design": {"dopant": "Zr", "codopant": "Sn", "share": 50}, "added_cations_1e14_per_cm2": {"Sn": 3.63, "Zr": 3.63}, "method": "Learned potentials made this structure. NEP89 quenched the two films, and PET-MAD relaxed them, and then, with every mass set to 25 u, melted the middle of the stack at 5000 K, held it at 3200 K for 4.5 ps, cooled it to 1400 K in 9 ps and then to 100 K, and relaxed it. r²SCAN at 500 eV (PAW, Γ point, dipole correction) then relaxed it for up to 12 steps, towards 0.12 eV/Å. Atoms tagged 0 stayed where the potentials put them, and those tagged 2 moved as one body. The undoped stacks' and crystalline oxides' values were calculated beforehand in the DFT code, with the same PAW files. A threshold shift is the vacuum step of a blank, which is the same stack with a layer of HfO₂, less this stack's.", "check_against_measurements": "This method missed its check: for six elements, differences between mean shifts were 0.32 V off, where 0.25 was allowed and predicting no change gives 0.44. That supports a large change's direction, and not its size. The other quantities are unchecked. No measured shift was compared for Sn. No measured shift was compared for Zr.", "limits": "There is no silicon channel, gate metal or fixed charge, and the layer was put at the interface by hand. The potentials have no explicit long-range electrostatics. PET-MAD's energies favour large dipoles more than r²SCAN's do, so it probably exaggerates differences between layers. The slab's free faces can set its gap. The melt's height is fixed by an assumed volume for each oxide, which the added thickness mostly repeats.", "note": "This is one small glass. Its step scatters from glass to glass by 0.6 to 1.2 V, depending on the layer, so only the mean of many is a prediction. A state's shares are as the DFT code divides it among the atoms, and another division would give other shares.", "zero_of_the_shifts": "The blank only adds HfO₂ to HfO₂, which should shift nothing, yet its vacuum step lies 0.26 ± 0.05 V from that of the stack with no layer, for an unknown cause. So the zero of these shifts is unsure by about that much, and those from the blank were mostly more negative than the measured ones. This layer's mean shift is negative from the blank and positive from the stack with no layer, so the calculation doesn't show which way it moves a threshold.", "threshold_shift_of_all_cells_V": {"mean": -0.092, "standard_error": 0.066, "cells": 121, "mean_from_the_stack_with_no_layer": 0.193}, "r2SCAN": {"vacuum_step_hafnia_less_silica_eV": -1.94, "slab_gap_eV": 3.227, "highest_filled_state_shares": {"O": 0.95, "Si": 0.01, "Hf": 0.02, "Sn": 0.0, "Zr": 0.02}, "lowest_empty_state_shares": {"O": 0.56, "Si": 0.01, "Hf": 0.11, "Sn": 0.3, "Zr": 0.02}, "threshold_shift_V": 0.964, "largest_force_left_eV_per_angstrom": 0.209, "dopants": {"Sn": {"effective_coordination_number": 4.87, "oxygen_bond_angstrom": 2.012, "share_of_its_oxygens_on_Si": 0.18, "share_of_its_oxygens_on_Hf": 0.71}, "Zr": {"effective_coordination_number": 4.66, "oxygen_bond_angstrom": 2.029, "share_of_its_oxygens_on_Si": 0.28, "share_of_its_oxygens_on_Hf": 0.61}}, "Si_O_Si_bridges": 43, "oxygens_on_one_Si": 10, "O_O_bonds": 0}, "structure_from_the_learned_potentials": {"cell_angstrom": [10.5, 10.5, 29.0], "elements": "O O O O O O Si O Si Si Si O O O O O Si Si Si O O O O O O Si Si Si O O O Si O O O O Si O O O O Si O O O O Si Si O O Si Si O O Si O O O O O Si Si Si Si O O O Si O O O Si O O Hf O O Hf O Hf O O O Hf O Hf O O O O Hf O Hf Hf Hf Hf O O O O O O Hf O O O Hf O Hf O O O O Hf O O Hf Hf O O O Hf O O Hf O Hf O O O Hf Hf O O O Hf Hf O O O O Hf O O O O O Sn O O O Sn O O O Zr O Sn Zr Sn O O Zr O O O Zr O", "tags": "101110011011010001010010011000100001011110010000100011110011111001010101211122122221221112212111211211222111121122221212211221122111221221112221111111111111111111111111", "positions_angstrom": [[7.778, 2.676, 9.562], [5.072, 6.774, 6.335], [5.646, 5.926, 9.658], [7.978, 4.218, 11.548], [9.322, 8.368, 11.093], [7.881, 7.636, 5.998], [1.552, 8.604, 6.341], [6.756, 7.888, 11.004], [4.041, 5.808, 9.63], [4.148, 9.952, 6.173], [7.914, 0.568, 11.521], [3.51, 7.175, 10.339], [2.979, 3.093, 6.242], [3.596, 2.501, 12.192], [3.766, 5.393, 8.065], [9.77, 1.144, 8.43], [4.413, 2.364, 6.474], [7.979, 8.318, 12.006], [8.202, 1.289, 8.834], [3.355, 4.667, 10.582], [1.189, 4.68, 7.824], [5.832, 3.13, 6.166], [1.344, 1.448, 11.564], [2.469, 7.542, 7.205], [9.342, 5.638, 5.277], [0.348, 8.321, 10.527], [2.923, 1.105, 11.692], [9.357, 4.074, 5.724], [6.7, 7.83, 8.19], [0.802, 9.751, 7.204], [0.733, 6.918, 9.72], [0.252, 5.694, 8.685], [4.373, 0.968, 5.626], [9.897, 6.681, 7.685], [2.63, 5.498, 5.742], [8.188, 6.211, 9.8], [3.447, 0.871, 8.627], [6.899, 1.762, 11.888], [0.566, 9.689, 9.673], [5.548, 3.561, 10.783], [9.837, 5.799, 12.021], [7.42, 2.819, 6.446], [1.883, 1.278, 8.444], [4.52, 4.81, 12.944], [0.444, 3.66, 5.636], [4.423, 2.023, 8.062], [1.805, 4.212, 6.368], [0.62, 0.262, 8.443], [7.589, 9.827, 12.45], [3.784, 10.035, 7.766], [9.432, 7.019, 6.145], [6.34, 7.835, 6.612], [1.57, 4.37, 16.175], [10.05, 4.612, 9.683], [6.813, 7.026, 9.626], [1.308, 8.43, 11.819], [8.34, 2.939, 5.038], [7.462, 1.465, 7.379], [8.117, 7.597, 13.438], [3.593, 0.673, 10.253], [4.24, 3.845, 11.662], [9.009, 5.21, 10.779], [5.081, 4.935, 14.451], [3.541, 6.37, 6.79], [8.438, 3.956, 7.122], [7.78, 0.161, 9.918], [2.795, 9.296, 5.468], [7.044, 3.064, 10.943], [5.598, 9.187, 6.048], [9.382, 1.153, 11.78], [0.24, 7.899, 5.601], [0.158, 1.577, 12.661], [7.835, 3.102, 21.944], [2.989, 7.73, 16.816], [0.384, 6.518, 19.956], [4.072, 5.383, 15.702], [7.834, 10.104, 21.945], [3.996, 1.349, 22.441], [6.023, 6.251, 14.515], [1.33, 6.598, 23.536], [7.878, 1.351, 23.901], [10.362, 6.6, 22.142], [10.362, 3.1, 22.144], [5.895, 3.18, 20.011], [2.625, 4.848, 23.912], [1.331, 3.098, 23.537], [4.506, 8.408, 20.371], [2.363, 2.983, 18.293], [9.875, 3.228, 18.199], [7.878, 4.85, 23.9], [6.585, 3.097, 23.531], [4.788, 9.939, 18.281], [9.248, 4.849, 22.429], [3.658, 1.423, 18.125], [3.008, 4.92, 17.603], [8.783, 1.373, 18.668], [0.184, 1.348, 23.957], [1.754, 5.656, 18.889], [3.705, 7.892, 13.704], [5.438, 1.347, 23.962], [2.401, 1.343, 16.247], [8.888, 8.404, 16.356], [1.331, 10.097, 23.537], [0.184, 4.849, 23.958], [2.584, 6.602, 21.955], [7.034, 1.322, 20.083], [9.736, 10.188, 15.518], [9.504, 6.603, 18.372], [6.047, 10.066, 19.887], [10.361, 10.098, 22.146], [3.073, 0.105, 12.932], [7.371, 2.917, 18.316], [5.109, 10.098, 22.149], [6.585, 6.597, 23.53], [2.625, 1.352, 23.914], [5.438, 8.347, 23.962], [5.612, 6.53, 20.015], [9.248, 1.349, 22.429], [2.301, 0.013, 18.858], [2.583, 3.103, 21.954], [7.836, 6.602, 21.944], [8.656, 8.47, 18.412], [4.499, 1.525, 20.045], [2.626, 8.35, 23.911], [3.997, 8.348, 22.44], [9.705, 8.381, 20.305], [3.297, 8.452, 18.616], [5.438, 4.848, 23.962], [7.877, 8.35, 23.899], [7.434, 10.266, 18.146], [0.681, 10.019, 20.008], [4.458, 7.573, 15.48], [0.184, 8.347, 23.959], [5.109, 3.098, 22.149], [4.388, 6.574, 18.494], [6.585, 10.097, 23.531], [9.249, 8.348, 22.429], [9.985, 9.999, 18.376], [4.605, 4.776, 20.469], [6.949, 8.18, 19.545], [5.109, 6.597, 22.148], [3.996, 4.848, 22.441], [2.583, 10.104, 21.955], [1.642, 8.209, 19.743], [9.871, 1.172, 20.288], [6.264, 8.114, 16.287], [6.942, 5.031, 19.648], [6.216, 3.45, 16.747], [5.828, 3.555, 14.838], [7.445, 5.122, 16.835], [1.024, 9.293, 15.576], [2.748, 7.176, 12.168], [4.341, 9.734, 15.503], [4.765, 3.665, 18.14], [5.378, 1.549, 16.862], [7.918, 6.846, 15.266], [0.066, 3.061, 13.292], [8.614, 4.765, 18.528], [0.192, 5.013, 13.614], [0.893, 2.678, 16.903], [0.308, 0.566, 13.947], [9.605, 4.978, 20.34], [2.486, 10.319, 14.829], [9.9, 1.33, 16.654], [9.466, 5.684, 15.009], [7.746, 0.171, 15.284], [6.198, 10.189, 16.337], [1.933, 5.719, 13.166]]}, "structure_after_r2SCAN": {"cell_angstrom": [10.5, 10.5, 29.0], "elements": "O O O O O O Si O Si Si Si O O O O O Si Si Si O O O O O O Si Si Si O O O Si O O O O Si O O O O Si O O O O Si Si O O Si Si O O Si O O O O O Si Si Si Si O O O Si O O O Si O O Hf O O Hf O Hf O O O Hf O Hf O O O O Hf O Hf Hf Hf Hf O O O O O O Hf O O O Hf O Hf O O O O Hf O O Hf Hf O O O Hf O O Hf O Hf O O O Hf Hf O O O Hf Hf O O O O Hf O O O O O Sn O O O Sn O O O Zr O Sn Zr Sn O O Zr O O O Zr O", "tags": "101110011011010001010010011000100001011110010000100011110011111001010101211122122221221112212111211211222111121122221212211221122111221221112221111111111111111111111111", "positions_angstrom": [[7.849, 2.684, 9.56], [5.072, 6.774, 6.335], [5.722, 5.885, 9.661], [7.879, 4.265, 11.524], [9.4, 8.354, 10.997], [7.881, 7.636, 5.998], [1.552, 8.604, 6.341], [6.792, 7.953, 10.969], [4.115, 5.816, 9.587], [4.148, 9.952, 6.173], [7.954, 0.594, 11.476], [3.624, 7.221, 10.241], [2.979, 3.093, 6.242], [3.573, 2.51, 12.139], [3.766, 5.393, 8.065], [9.77, 1.144, 8.43], [4.413, 2.364, 6.474], [8.076, 8.333, 11.916], [8.202, 1.289, 8.834], [3.392, 4.697, 10.532], [1.189, 4.68, 7.824], [5.832, 3.13, 6.166], [1.434, 1.353, 11.393], [2.469, 7.542, 7.205], [9.342, 5.638, 5.277], [0.431, 8.304, 10.479], [3.004, 1.077, 11.616], [9.357, 4.074, 5.724], [6.7, 7.83, 8.19], [0.802, 9.751, 7.204], [0.805, 6.893, 9.695], [0.252, 5.694, 8.685], [4.373, 0.968, 5.626], [9.897, 6.681, 7.685], [2.63, 5.498, 5.742], [8.242, 6.251, 9.865], [3.447, 0.871, 8.627], [6.935, 1.772, 11.888], [0.637, 9.682, 9.662], [5.511, 3.383, 10.566], [9.956, 5.598, 12.038], [7.42, 2.819, 6.446], [1.883, 1.278, 8.444], [4.779, 4.735, 12.734], [0.444, 3.66, 5.636], [4.423, 2.023, 8.062], [1.805, 4.212, 6.368], [0.62, 0.262, 8.443], [7.749, 9.836, 12.421], [3.784, 10.035, 7.766], [9.432, 7.019, 6.145], [6.34, 7.835, 6.612], [2.089, 4.029, 15.746], [10.034, 4.6, 9.655], [6.852, 7.032, 9.623], [1.381, 8.372, 11.785], [8.34, 2.939, 5.038], [7.462, 1.465, 7.379], [8.326, 7.549, 13.298], [3.703, 0.649, 10.214], [4.284, 3.783, 11.52], [9.029, 5.17, 10.796], [5.398, 4.762, 14.203], [3.541, 6.37, 6.79], [8.438, 3.956, 7.122], [7.736, 0.158, 9.891], [2.795, 9.296, 5.468], [7.035, 3.052, 10.894], [5.598, 9.187, 6.048], [9.417, 1.263, 11.561], [0.24, 7.899, 5.601], [0.233, 1.456, 12.469], [8.424, 2.83, 21.549], [3.529, 8.031, 16.374], [0.865, 6.259, 19.544], [4.416, 5.279, 15.438], [8.423, 9.831, 21.549], [4.585, 1.076, 22.046], [6.382, 6.05, 14.231], [1.92, 6.325, 23.141], [8.468, 1.078, 23.506], [10.952, 6.327, 21.747], [10.951, 2.827, 21.749], [6.439, 2.899, 19.646], [3.215, 4.576, 23.517], [1.92, 2.825, 23.142], [5.023, 8.138, 19.984], [2.838, 2.701, 17.932], [10.38, 2.979, 17.744], [8.467, 4.577, 23.504], [7.174, 2.824, 23.136], [5.312, 9.727, 17.944], [9.837, 4.576, 22.033], [4.18, 1.171, 17.776], [3.487, 4.597, 17.254], [9.36, 1.116, 18.268], [0.774, 1.076, 23.562], [2.184, 5.434, 18.388], [3.864, 7.878, 13.558], [6.028, 1.075, 23.567], [2.953, 0.943, 15.973], [9.268, 8.176, 16.055], [1.92, 9.824, 23.142], [0.773, 4.577, 23.563], [3.174, 6.329, 21.56], [7.545, 1.088, 19.777], [10.184, 9.889, 15.195], [9.955, 6.342, 17.991], [6.577, 9.834, 19.56], [10.95, 9.825, 21.75], [3.248, 0.037, 12.8], [7.896, 2.628, 17.953], [5.698, 9.825, 21.754], [7.174, 6.324, 23.135], [3.215, 1.079, 23.518], [6.027, 8.074, 23.567], [6.06, 6.264, 19.563], [9.838, 1.076, 22.034], [2.832, -0.233, 18.57], [3.172, 2.83, 21.558], [8.425, 6.329, 21.548], [9.126, 8.212, 18.095], [5.024, 1.269, 19.704], [3.215, 8.078, 23.515], [4.587, 8.075, 22.044], [10.218, 8.094, 19.933], [3.796, 8.284, 18.284], [6.027, 4.575, 23.566], [8.466, 8.077, 23.503], [7.968, 10.018, 17.899], [1.199, 9.748, 19.639], [4.993, 7.415, 15.182], [0.773, 8.074, 23.564], [5.698, 2.825, 21.754], [4.782, 6.364, 18.041], [7.174, 9.824, 23.136], [9.838, 8.075, 22.033], [10.506, 9.704, 18.02], [5.099, 4.518, 20.051], [7.431, 7.898, 19.206], [5.699, 6.324, 21.752], [4.585, 4.575, 22.045], [3.172, 9.832, 21.559], [2.146, 7.938, 19.378], [10.421, 0.928, 19.899], [6.738, 7.814, 16.137], [7.436, 4.784, 19.229], [6.726, 3.132, 16.378], [6.101, 3.365, 14.553], [7.886, 4.819, 16.458], [1.418, 8.958, 15.102], [2.86, 7.158, 12.044], [5.135, 9.504, 14.956], [5.261, 3.379, 17.764], [5.898, 1.28, 16.533], [8.299, 6.616, 15.043], [0.27, 2.866, 13.276], [9.119, 4.49, 18.129], [0.535, 4.819, 13.51], [1.439, 2.35, 16.485], [0.312, 0.288, 13.568], [10.147, 4.685, 19.933], [3.083, 9.809, 14.615], [10.492, 1.003, 16.365], [9.944, 5.581, 14.934], [8.25, 0.118, 15.089], [6.755, 9.943, 16.054], [2.22, 5.603, 12.982]]}, "run_times": ["melt and quench of 2 cells with the learned potential PET-MAD, 64 runs (168 atoms): 2,034 to 7,077 s each on 4 vCPUs (AMD EPYC, Intel Xeon).", "r²SCAN relaxation, 127 runs (168 atoms): 129 to 1,223 s each on 16 vCPUs (AMD EPYC, Intel Xeon).", "HSE06 single point, 4 runs (168 atoms): 592 to 696 s each on 16 vCPUs (AMD EPYC, Intel Xeon)."]}